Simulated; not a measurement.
{"formula": "Cu2Al5", "space_group": "C2/c", "property": "plasma frequency and Fermi velocity", "method": {"name": "r²SCAN", "program": "The DFT code and BoltzTraP2 26.3.1", "known_error": "In our tests on 28 metals, its plasma frequencies missed the measured ones by 13% in the median and were mostly too high, most of all in the magnets Fe and FeSn, at 1.7 and 2.6 times the measured."}, "notes": ["BoltzTraP2 interpolated the bands from 2071 irreducible k-points. The sums over the Fermi surface are at 300 K, without spin–orbit coupling. The plasma frequency is Drude's, unscreened. All electrons are taken to have one mean free path λ, which isn't calculated. Correlations that make electrons heavier are left out."], "structure": {"cell": {"a": 12.814, "b": 5.163, "c": 6.563, "beta": 101.44}, "sites": [["Cu", "8f", 0.1082, 0.2118, 0.0841], ["Al", "4e", 0, 0.8825, 0.25], ["Al", "8f", 0.09, 0.3454, 0.4415], ["Al", "8f", 0.2204, 0.0826, 0.8201]], "relaxed_in": "r²SCAN", "starting_structure": "a calculated one from the Alexandria database"}, "values": {"plasma_frequency_eV": 5.54, "rms_fermi_velocity_1e5_m_per_s": 8.71, "resistivity_times_mean_free_path_1e-16_ohm_m2": 15.0, "lowest_plasma_frequency_eV": 4.62, "highest_plasma_frequency_eV": 6.55, "resistivity_times_mean_free_path_along_best_axis_1e-16_ohm_m2": 11.3, "resistivity_times_mean_free_path_along_worst_axis_1e-16_ohm_m2": 21.3}, "ground_state": {"method": "r²SCAN", "program": "dft", "energy_above_hull_meV_per_atom": 118, "magnetic_order": "none"}, "notes_on_the_results": {"notes": ["The plasma frequency is 6.55 eV along b, 5.27 normal to the bc plane and 4.62 along c, with a root mean square of 5.54. On their own k-mesh, these sums have 0.24 states per eV and atom at the Fermi level.", "The resistivity times λ is 11.3 × 10⁻¹⁶ Ω m² along b, 15.5 at 3° from the normal to the bc plane and 21.3 at 3° from c, with a harmonic mean of 15.0."]}, "run_times": {"this_property": ["r²SCAN single point with band energies, 8 runs (14 atoms, 243 k-points): from 7 s (bands at 102 k-points) to 23 s (bands at 1,036 k-points) on 16 vCPUs, summing to 1.9 min.", "BoltzTraP2, band interpolation and Boltzmann transport, 4 runs (14 atoms, 7 bands): from 10 s (102 irreducible k-points) to 27 s (2,071 irreducible k-points) on 4 vCPUs (Intel Xeon), summing to 64 s.", "Together these used 34 vCPU-minutes."]}}